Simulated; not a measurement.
{"formula": "Ti5Ru4Zn", "space_group": "P4/mmm", "property": "orbital make-up of the electronic states", "method": {"name": "r²SCAN, with Löwdin's projections of the states", "program": "our DFT code", "known_error": "In our tests on 61 crystals, our DFT code and VASP agreed within 0.05 eV on a centre and 1 point on a share nine times in ten, but another choice of orbitals often changes a share by 10 to 60% of itself, and typically moves a centre by 0.1 eV, or by 0.3 for an early metal's d and 0.7 for a metal's p."}, "notes": ["Our DFT code projects the states on free atoms' orbitals, made orthogonal by Löwdin's method, and our own script averages over energy, so counts and shares are approximate.", "A shell's centre is the mean energy of the middle 80% of its filled states, over all its element's atoms, and its marks are the means around their 10% and 90% points. Its count includes its share of the bonds, so a formally empty shell has one too.", "In our tests against measurement (in arXiv:1505.05245 and arXiv:2007.11150), r²SCAN put the d states of Zn and Cd 1.6 to 3.2 eV too high.", "Energies are from the Fermi level, and states are counted down to −12 eV, or −17 for Ti 3d and Zn 3d. A shell may have gaps between its marks, so its centre is a mean and needn't be a level. Weight in a distant band can pull a mark far out, and the centre too.", "Densities of states are of both spins, and are converged to about 5%, except beside narrow peaks and in dips. Those at the Fermi level are averaged over about 0.1 eV, so beside a steep edge they take in its tail.", "The rest of the states lies in shells that aren't named, such as most elements' outer s, or in no orbital, as between the atoms. Most metals' empty p shells aren't projected on, so their neighbours' counts and shares take in part of that weight."], "values": {"filled_shells": {"Ti 3d": {"electrons_per_atom": 2.8, "centre_eV": -2.44, "lower_mark_eV": -4.5, "upper_mark_eV": -0.5}, "Ru 4d": {"electrons_per_atom": 7.4, "centre_eV": -3.01, "lower_mark_eV": -4.5, "upper_mark_eV": -1.6}, "Zn 3d": {"electrons_per_atom": 9.9, "centre_eV": -7.32, "lower_mark_eV": -7.5, "upper_mark_eV": -7.1}}, "states_at_the_fermi_level_per_eV_per_atom": 0.21, "mean_states_per_eV_per_atom_in_ranges_from_the_fermi_level": {"−1.5 to 0 eV": 0.59, "−0.3 to 0 eV": 0.38, "0 to 0.3 eV": 0.21, "0 to 1.5 eV": 1.22}, "shares_at_the_fermi_level_percent": {"Ti 3d": 63, "Ru 4d": 16, "the rest": 21}, "states_at_the_fermi_level_per_eV_per_atom_of_its_element": {"Ti 3d": 0.27, "Ru 4d": 0.087, "Zn 3d": 0.006}}, "structure": {"cell": {"a": 3.075, "c": 15.401}, "sites": [["Ti", "1a", 0, 0, 0], ["Ti", "2g", 0, 0, 0.1986], ["Ti", "2g", 0, 0, 0.3961], ["Ru", "2h", 0.5, 0.5, 0.0994], ["Ru", "2h", 0.5, 0.5, 0.299], ["Zn", "1d", 0.5, 0.5, 0.5]], "relaxed_in": "r²SCAN", "starting_structure": "a calculated one from the Alexandria database"}, "ground_state": {"method": "r²SCAN", "program": "our DFT code", "energy_above_hull_meV_per_atom": 12, "magnetic_order": "none"}, "notes_on_the_results": {"notes": ["Within 1.5 eV of the Fermi level the density of states, per eV and atom and averaged over about 0.1 eV, is highest (2.57) at +1.10 eV. Within 1.5 eV of the Fermi level it is lowest (0.19) at +0.05 eV."]}, "run_times": {"this_property": ["Our DFT code, r²SCAN single point with density of states (10 atoms, 432 k-points, 2,205-point k-mesh for the density of states): 17 s on 16 vCPUs (AMD EPYC)."]}}